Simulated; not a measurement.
{"formula": "La3MoO7", "space_group": "P2_12_12_1", "property": "dielectric response", "method": {"name": "r²SCAN+U (U = 2.7 eV on Mo) finite displacements for the vibrations and the Born charges, by forces and Berry phases, and HSE06 perturbation theory for the electronic permittivity, at 0 K, in its magnetic order", "program": "dft", "known_error": "In our tests of this method on magnetic insulators in which HSE06 gave a value, most of them with a U, the electronic permittivity was typically 5% from the measured one (12 crystals, whose mean errors reached 10%), and the static one typically 7% (15, many measured at room temperature, whose mean errors reached 21%), but no tested crystal had a moment on a 4d or 5d metal."}, "notes": ["Perturbation theory here doesn't take r²SCAN with spin, so the electronic permittivity is HSE06's, on the same structure.", "The indices and the reflectance, at normal incidence, hold well below the gap and above the vibrations, and the polarisability is by Clausius and Mossotti's relation. A single permittivity is a mean over directions, and the single index and the reflectance follow from the mean electronic permittivity. The principal indices are listed lowest first, and the birefringence is their spread.", "Tensors have x along a and y in the plane of a and b, and a Born tensor is that of the atom at its site's listed position, with a row for each direction of the field. An element's sites are numbered in the structure's order.", "The listed frequencies are harmonic, at Γ and transverse, with each degenerate set given once. Stability away from Γ wasn't calculated.", "The static permittivity is for a cell that keeps its shape, so it leaves out any part from a piezoelectric strain.", "The remaining notes are on the crystal's structure and ground state.", "The gap in r²SCAN+U may be too narrow, but a U on Mo or W can also open a gap in a crystal that is really a metal.", "r²SCAN+U can choose the wrong magnetic order, or give one to a crystal that really has none.", "A U can give moments to a compound with one d electron that really has none, as it does the metal SrVO₃, and VO₂, whose ions really pair."], "values": {"static_permittivity": 27.9, "electronic_permittivity": 4.52, "ionic_permittivity": 23.3, "refractive_index": 2.12, "principal_refractive_indices": [2.088, 2.131, 2.155], "birefringence": 0.067, "reflectance_below_the_gap": 0.13, "electronic_polarisability_Å3_per_formula_unit": 21.2, "static_permittivity_tensor": [[32.4, 0, 0], [0, 22.9, 0], [0, 0, 28.2]], "electronic_permittivity_tensor": [[4.36, 0, 0], [0, 4.64, 0], [0, 0, 4.54]], "born_charges_e": [{"site": "La1", "mean": 4.14, "tensor": [[4.08, -0.08, 0.14], [-0.31, 4.59, -0.07], [0.4, -0.02, 3.74]]}, {"site": "La2", "mean": 4.3, "tensor": [[4.22, 0.06, 0.03], [-0.04, 3.71, 0.1], [0.21, 0.01, 4.95]]}, {"site": "La3", "mean": 4.32, "tensor": [[4.12, -0.23, 0.05], [0.09, 4.05, 0.01], [0.04, 0.05, 4.8]]}, {"site": "Mo", "mean": 6.33, "tensor": [[6.24, 0.17, -0.46], [-0.91, 6.45, -0.17], [-0.3, -0.3, 6.3]]}, {"site": "O1", "mean": -2.83, "tensor": [[-2.91, -0.32, 0.33], [-0.2, -2.61, 0.06], [0.1, 0.01, -2.96]]}, {"site": "O2", "mean": -2.82, "tensor": [[-3.15, -0.25, 0.04], [-0.16, -2.46, 0.06], [-0.02, -0.05, -2.84]]}, {"site": "O3", "mean": -2.76, "tensor": [[-1.38, 0.16, 0.11], [0.21, -5.05, -0.04], [0.07, -0.03, -1.86]]}, {"site": "O4", "mean": -2.6, "tensor": [[-2.28, -0.18, 1.33], [-0.2, -2.1, 0.57], [1.32, 0.42, -3.42]]}, {"site": "O5", "mean": -2.72, "tensor": [[-3.06, 0.18, 1.24], [0.12, -2.05, -0.28], [1.22, -0.16, -3.06]]}, {"site": "O6", "mean": -2.68, "tensor": [[-2.96, -0.24, -1.34], [-0.27, -2.2, -0.27], [-1.24, -0.17, -2.87]]}, {"site": "O7", "mean": -2.67, "tensor": [[-2.92, 0.27, -0.66], [0.22, -2.33, 0.28], [-0.64, 0.23, -2.77]]}], "infrared_active_frequencies_cm-1": [75, 75, 78, 80, 87, 88, 90, 93, 103, 103, 108, 110, 118, 118, 132, 133, 133, 138, 141, 141, 148, 151, 156, 165, 166, 167, 182, 184, 186, 188, 189, 212, 214, 222, 227, 228, 232, 233, 239, 251, 252, 255, 260, 268, 269, 272, 277, 282, 294, 294, 300, 306, 308, 315, 316, 319, 324, 328, 331, 336, 349, 354, 356, 357, 358, 368, 383, 387, 392, 393, 394, 403, 409, 416, 420, 428, 438, 452, 463, 471, 489, 499, 504, 521, 521, 534, 537, 558, 598, 599, 602, 641, 692, 731, 779, 780], "permittivity_that_each_adds": [0.02, 0.19, 0.13, 0.41, 0.51, 0.03, 0.0, 0.06, 0.0, 0.42, 0.0, 0.02, 3.18, 0.01, 0.04, 0.06, 0.53, 1.93, 0.35, 0.13, 0.09, 1.53, 0.36, 0.01, 0.31, 0.0, 0.38, 0.0, 0.01, 0.04, 1.23, 0.03, 0.18, 2.45, 0.02, 0.0, 0.23, 0.34, 0.11, 0.1, 1.33, 0.06, 0.01, 0.82, 0.02, 0.08, 0.84, 0.0, 0.02, 0.0, 0.03, 0.02, 0.17, 0.0, 0.1, 0.33, 0.02, 0.29, 0.7, 0.56, 0.08, 0.0, 0.82, 0.02, 0.02, 0.08, 0.06, 0.0, 0.04, 0.06, 0.04, 0.0, 0.05, 0.08, 0.13, 0.07, 0.02, 0.0, 0.0, 0.0, 0.01, 0.04, 0.04, 0.19, 0.03, 0.05, 0.26, 0.18, 0.0, 0.0, 0.0, 0.08, 0.02, 0.0, 0.0, 0.0], "other_optical_frequencies_cm-1": [70, 73, 79, 87, 89, 93, 116, 131, 135, 137, 148, 159, 196, 219, 224, 237, 257, 267, 274, 301, 329, 335, 345, 363, 384, 411, 422, 454, 501, 512, 549, 558, 721], "highest_polar_longitudinal_frequency_cm-1": 783}, "structure": {"cell": {"a": 7.653, "b": 7.739, "c": 11.097}, "sites": [["La", "4a", 0.0293, 0.0093, 0.2462], ["La", "4a", 0.1918, 0.2537, 0.5198], ["La", "4a", 0.2014, 0.2446, 0.9655], ["Mo", "4a", 0.0028, 0.499, 0.7499], ["O", "4a", 0.0103, 0.7618, 0.3813], ["O", "4a", 0.0392, 0.7479, 0.118], ["O", "4a", 0.0757, 0.2555, 0.742], ["O", "4a", 0.1277, 0.5532, 0.6112], ["O", "4a", 0.1747, 0.9652, 0.6291], ["O", "4a", 0.1927, 0.5313, 0.8692], ["O", "4a", 0.2113, 0.9625, 0.8709]], "relaxed_in": "r²SCAN+U (U = 2.7 eV on Mo)", "starting_structure": "a calculated one from the Materials Project"}, "ground_state": {"method": "r²SCAN+U", "program": "dft", "energy_above_hull_meV_per_atom": 0, "magnetic_order": "antiferromagnetic"}, "notes_on_the_results": {"notes": ["Of the 23.3 that the ions add to the mean permittivity, 3.18 comes from the vibration at 118 cm⁻¹ (kinetic energy 73% La and 26% O), 2.45 from that at 222 cm⁻¹ (82% O) and 1.93 from that at 138 cm⁻¹ (55% La, 27% O and 18% Mo). The lowest vibration that adds 0.1 or more is at 75 cm⁻¹ (93% La), and adds 0.19. The polar vibrations' mean frequency, weighted by what each adds and taken over inverse squares, is 159 cm⁻¹.", "The lowest optical vibration's kinetic energy is 69% La and 28% O, and the highest one's 99% O.", "For comparison, the crystal was relaxed again and calculated wholly in PBEsol, with a U of 4.38 eV on Mo. Its volume there is 2.3% smaller. That gives a mean electronic permittivity of 5.27 and a static one of 28.2, with the lowest vibration at 70 cm⁻¹. That relaxation, and any run in PBEsol with phonons or Berry phases, count in this record's times, but not in its values."]}, "run_times": {"this_property": ["r²SCAN+U finite-difference Γ-point phonons with their ground state (44 atoms, 24 k-points, spin-polarised): 3.4 h on 16 vCPUs (AMD EPYC).", "r²SCAN+U single point with Berry-phase polarisation, 67 runs (44 atoms, 48 k-points, spin-polarised): 6.2 to 12 min each on 16 vCPUs, summing to 10 h.", "HSE06 single point (44 atoms, 8 k-points, spin-polarised): 15 min on 16 vCPUs (AMD EPYC).", "HSE06 DFPT permittivity and Born charges with their ground state (44 atoms, 8 k-points, spin-polarised): 72 min on 32 vCPUs (AMD EPYC).", "PBEsol+U single point, 3 runs (44 atoms, spin-polarised): from 25 s (18 k-points) to 80 s (72 k-points) on 16 vCPUs (AMD EPYC), summing to 2.3 min.", "PBEsol+U search for the lowest filling of the orbitals (44 atoms, 4 k-points, spin-polarised, light settings): 6.6 min on 4 vCPUs (AMD EPYC).", "PBEsol+U relaxation (44 atoms, 18 k-points, spin-polarised, 9 steps): 93 s on 16 vCPUs (AMD EPYC).", "PBEsol+U single point with band energies, 2 runs (44 atoms, 72 k-points, spin-polarised): 3.0 min (bands at 67 k-points) and 4.1 min (bands at 38 k-points) on 16 vCPUs.", "PBEsol+U DFPT Γ-point phonons, permittivity and Born charges with their ground state (44 atoms, 24 k-points, 96-point k-mesh for the field's response in a reduced basis, spin-polarised): 2.3 h on 32 vCPUs (AMD EPYC).", "Together these used 336 vCPU-hours."]}}